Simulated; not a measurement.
{"series": "Capture at the levels of C_O in α-quartz SiO₂", "what_changes": "the charge", "about": "These values are gathered from the members' own records, and the series may have further members that aren't given here. A pair of members is compared in the methods that have both. The methods disagree on it if two put it in opposite orders, each by more than any stated margin, and it's otherwise too close to tell if one is within that margin. Signs are counted likewise. A percentage is null where the mean size is within the margin. Agreement between methods doesn't show that they're right.", "quantities": [{"quantity": "the level above the valence band, in eV", "methods_and_checks": ["DFT, in supercells of 120 to 224 sites, with the screened hybrid HSE06, r²SCAN with 1/ε∞ of exact exchange (DD-r²SCAN), the middle-range hybrid HISS and plain r²SCAN. Each has its own band edges and its own curves, along the line between the two charges' minima. A small v is a vacancy. HSE06's levels passed their lab check, missing 55 measured ones, mostly in Si, Ge and GaN, by 0.13 eV on average (10% of the gap), while HISS's and r²SCAN's failed it. HSE06's differences within a host missed by 0.14 eV, nearly their own mean size, its only three in oxides were about 0.4 eV too shallow, and no gate oxide or silicon nitride was checked."], "members": [{"member": "(+2/+1)", "note": "+1 is never the stable charge. Its own record has further notes.", "HSE06": 2.25, "DD-r²SCAN": 3.72, "HISS": 2.83, "r²SCAN": 1.34}, {"member": "(0/-1)", "note": "Its own record has further notes.", "HSE06": 5.11, "DD-r²SCAN": 7.03, "HISS": 5.97, "r²SCAN": 4.22}, {"member": "(-1/-2)", "note": "Its own record has further notes.", "HSE06": 5.67, "DD-r²SCAN": 7.74, "HISS": 6.59, "r²SCAN": 4.83}], "agreement": {"margin": 0.03, "all methods": {"on_each_member's_sign": {"agree": 3, "disagree": 0}, "on_each_pair's_order": {"agree": 3, "disagree": 0}}, "DD-r²SCAN against HSE06": {"on_each_member's_sign": {"agree": 3, "disagree": 0}, "on_each_pair's_order": {"agree": 3, "disagree": 0}, "mean_difference": 1.82, "mean_absolute_difference_as_percent_of_the_mean_size": 41.9, "mean_absolute_difference_in_changes_between_members_as_percent_of_their_mean_size": 17.5}, "HISS against HSE06": {"on_each_member's_sign": {"agree": 3, "disagree": 0}, "on_each_pair's_order": {"agree": 3, "disagree": 0}, "mean_difference": 0.787, "mean_absolute_difference_as_percent_of_the_mean_size": 18.1, "mean_absolute_difference_in_changes_between_members_as_percent_of_their_mean_size": 9.9}, "r²SCAN against HSE06": {"on_each_member's_sign": {"agree": 3, "disagree": 0}, "on_each_pair's_order": {"agree": 3, "disagree": 0}, "mean_difference": -0.88, "mean_absolute_difference_as_percent_of_the_mean_size": 20.3}}}, {"quantity": "the mean of the two charges' relaxation energies, in eV", "methods_and_checks": ["DFT, in supercells of 120 to 224 sites, with the screened hybrid HSE06, r²SCAN with 1/ε∞ of exact exchange (DD-r²SCAN), the middle-range hybrid HISS and plain r²SCAN. Each has its own band edges and its own curves, along the line between the two charges' minima. A small v is a vacancy. These missed their lab check: 20 in HSE06, mostly in GaN, were too large by 0.17 eV on average (53% of their mean), as an offset and not a factor, though changes within a host were good to 28%."], "members": [{"member": "(+2/+1)", "note": "+1 is never the stable charge. Its own record has further notes.", "HSE06": 1.54, "DD-r²SCAN": 1.66, "HISS": 1.63, "r²SCAN": 1.47}, {"member": "(0/-1)", "note": "Its own record has further notes.", "HSE06": 1.32, "DD-r²SCAN": 1.33, "HISS": 1.34, "r²SCAN": 1.27}, {"member": "(-1/-2)", "note": "Its own record has further notes.", "HSE06": 2.06, "DD-r²SCAN": 2.17, "HISS": 2.16, "r²SCAN": 1.94}], "agreement": {"margin": 0.03, "all methods": {"on_each_member's_sign": {"agree": 3, "disagree": 0}, "on_each_pair's_order": {"agree": 3, "disagree": 0}}, "DD-r²SCAN against HSE06": {"on_each_member's_sign": {"agree": 3, "disagree": 0}, "on_each_pair's_order": {"agree": 3, "disagree": 0}, "mean_difference": 0.08, "mean_absolute_difference_as_percent_of_the_mean_size": 4.9, "mean_absolute_difference_in_changes_between_members_as_percent_of_their_mean_size": 14.9}, "HISS against HSE06": {"on_each_member's_sign": {"agree": 3, "disagree": 0}, "on_each_pair's_order": {"agree": 3, "disagree": 0}, "mean_difference": 0.07, "mean_absolute_difference_as_percent_of_the_mean_size": 4.3, "mean_absolute_difference_in_changes_between_members_as_percent_of_their_mean_size": 10.8}, "r²SCAN against HSE06": {"on_each_member's_sign": {"agree": 3, "disagree": 0}, "on_each_pair's_order": {"agree": 3, "disagree": 0}, "mean_difference": -0.08, "mean_absolute_difference_as_percent_of_the_mean_size": 4.9, "mean_absolute_difference_in_changes_between_members_as_percent_of_their_mean_size": 9.5}}}, {"quantity": "the classical barrier to capturing an electron, in eV, where the level is in the gap and the curves give one under 2.5", "methods_and_checks": ["DFT, in supercells of 120 to 224 sites, with the screened hybrid HSE06, r²SCAN with 1/ε∞ of exact exchange (DD-r²SCAN), the middle-range hybrid HISS and plain r²SCAN. Each has its own band edges and its own curves, along the line between the two charges' minima. A small v is a vacancy. These missed their lab check: half of 16 in HSE06 were 0.12 to 2.3 eV where the measured activation energy is under 0.09, so a high one doesn't show that the real capture is slow."], "members": [{"member": "(+2/+1)", "note": "+1 is never the stable charge. Its own record has further notes. HSE06's is over 2.5."}, {"member": "(0/-1)", "note": "Its own record has further notes. HSE06's, DD-r²SCAN's, HISS's and r²SCAN's rest on an extended curve."}, {"member": "(-1/-2)", "note": "Its own record has further notes.", "HSE06": 0.03, "HISS": 0.0}]}, {"quantity": "the classical barrier to capturing a hole, in eV, where the level is in the gap and the curves give one under 2.5", "methods_and_checks": ["DFT, in supercells of 120 to 224 sites, with the screened hybrid HSE06, r²SCAN with 1/ε∞ of exact exchange (DD-r²SCAN), the middle-range hybrid HISS and plain r²SCAN. Each has its own band edges and its own curves, along the line between the two charges' minima. A small v is a vacancy. These missed their lab check: half of 16 in HSE06 were 0.12 to 2.3 eV where the measured activation energy is under 0.09, so a high one doesn't show that the real capture is slow."], "members": [{"member": "(+2/+1)", "note": "+1 is never the stable charge. Its own record has further notes.", "HSE06": 0.09, "r²SCAN": 0.0}, {"member": "(0/-1)", "note": "Its own record has further notes. HSE06's is over 2.5."}, {"member": "(-1/-2)", "note": "Its own record has further notes. HSE06's is not found, as too few points count."}]}]}